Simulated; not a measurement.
{"formula": "YZn8", "space_group": "I4/mmm", "property": "optical response and colour of a metal", "method": {"name": "r²SCAN", "program": "dft", "known_error": "In our tests on 21 metals, its reflectance near 633 nm missed the measured one by 4 percentage points in the median, but by 19 to 28 in copper, TiN and AuAl₂, and in an earlier test by 38 in VN."}, "notes": ["The spectrum is that of independent particles, without local fields or spin–orbit coupling. The free electrons' damping isn't calculated, but taken as 0.1 eV. The transitions between bands are smeared by 0.1 eV, and their lifetimes, which would smooth peaks and dips, are left out.", "A reflectance is a flat surface's at normal incidence, and the colour is that of its mirror reflection in daylight. They and ε are means over polarisations. The film is free-standing and has that mean ε, and the sunlight is AM1.5G. The sphere is far smaller than the wavelength, and a value for a range is a mean over photon energy.", "The lowest plasmon is taken as the first energy at which ε₁ rises through zero with an ε₂ under 2, or under 5 if that zero is sharp. The strongest peak of energy loss can lie far higher. Over 8 eV ε₁ often grazes zero, so the plasmon can be many eV wide, and another zero could have counted. Its energy hasn't been tested against measurement."], "values": {"unscreened_plasma_energy_of_free_electrons_eV": 5.51, "least_unscreened_plasma_energy_over_polarisations_eV": 4.73, "polarisation_of_plasmon_and_onset": "along c", "lowest_plasmon_eV": 13.01, "interband_onset_eV": null, "reflectance_percent": {"450 nm": 72, "550 nm": 71, "633 nm": 76, "650 nm": 76}, "permittivity_at_633_nm": {"ε1": -24, "ε2": 27}, "interband_ε2": {"0.5 eV": 60, "0.75 eV": 77, "1 eV": 83, "1.25 eV": 73, "1.5 eV": 47, "2 eV": 25, "3 eV": 14, "5 eV": 4.6}, "plasmonic_quality_−ε1/ε2_at_633_nm": 0.87, "colour_CIELAB": {"L*": 88, "a*": 4, "b*": 0, "C*": 4}, "sunlight_absorbed_by_an_opaque_piece_percent": 25, "daylight_through_a_10_nm_film_percent": 16, "width_of_hyperbolic_range_eV": 0.0, "absorption_of_a_small_sphere_in_water_um2_per_um3": {"400 to 700 nm": 9.7, "700 to 1350 nm": 2.2}, "mean_interband_ε2_from_800_to_2500_nm": 71}, "structure": {"cell": {"a": 8.405, "c": 4.107}, "sites": [["Y", "2a", 0, 0, 0], ["Zn", "8h", 0.3179, 0.3179, 0], ["Zn", "8i", 0.3473, 0, 0]], "relaxed_in": "r²SCAN", "starting_structure": "a calculated one from the Alexandria database"}, "ground_state": {"method": "r²SCAN", "program": "dft", "energy_above_hull_meV_per_atom": 173, "magnetic_order": "none"}, "notes_on_the_results": {"notes": ["The free electrons' plasma energy is 5.51 eV (4.7 across c and 6.8 along c). The plasmon is given for light polarised along c, where the crystal conducts best. With the transitions between bands, the lowest plasmon lies at 13.01 eV, where that polarisation's ε₁ rises through zero and ε₂, with the free electrons' part, is 0.54.", "Up to 8 eV, the mean ε₂ of the transitions between bands has a local peak of 85 at 0.9 eV. For light polarised along c, the ε₂ of the transitions between bands is already over 1 at 0.3 eV, the lowest energy that is looked at, so no onset is given. A clear window, in which it stays under 1 just above the plasmon, is looked for only where the plasmon lies under 5 eV.", "At 633 nm, depending on the polarisation, it reflects 78% across c and 73% along c, a contrast of 5 points.", "The absorption of a small sphere of it in water has no strong, clear peak between 0.5 and 5 eV, but rises to 90 μm² per μm³ by 5 eV. The sphere's plasmon needs ε₁ near −3.5 and a small ε₂.", "From 0.53 eV to 1.01 eV, ε₁ is negative for one polarisation and positive for another. But to count as hyperbolic it has to be larger in size than ε₂ in both, and no such range is 0.05 eV wide. Within that stretch it comes nearest at 0.71 eV, where ε is 28 + 93i across c and −51 + 55i along c."]}, "run_times": {"this_property": ["r²SCAN single point with independent-particle optics (9 atoms, 375 k-points, 104 bands, k·p interpolation between the k-points): 37 s on 4 vCPUs (AMD EPYC)."]}}